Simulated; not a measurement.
{"formula": "CrAs", "space_group": "Pnma", "property": "the elastic constants, and the bulk, shear and Young's moduli", "method": {"name": "small strains, starting from the crystal as relaxed in revPBE+D3", "program": "our DFT code", "run_in": "revPBE+D3", "as_run": ["Our DFT code strained the relaxed crystal, in revPBE+D3."], "in_general": "The cell is strained slightly along each independent direction, its atoms are relaxed, and the elastic constants are read from the stresses, in the ground state's own method and magnetic order. The moduli are Hill's means for a dense polycrystal at 0 K. They say how a perfect crystal gives at first, and nothing of when it yields or breaks. Our DFT code, VASP or ABINIT gives the forces and stresses, and our own scripts fit the constants to them. Outside our DFT code they also relax the atoms, and they correct VASP's stress for its cutoff."}, "notes": ["Our DFT code strained the relaxed crystal, in revPBE+D3."], "values": {"bulk_modulus_in_GPa": 107, "shear_modulus_in_GPa": 83, "Young's_modulus_in_GPa": 199}, "structure": {"cell": {"a": 5.44, "b": 3.53, "c": 5.982}, "sites": [["Cr", "4c", 0.0126, 0.25, 0.1928], ["As", "4c", 0.1899, 0.25, 0.5821]], "relaxed_in": "revPBE+D3", "starting_structure": "a measured one from the Crystallography Open Database"}, "notes_on_the_results": {"notes": ["Elastic constants in GPa (atoms relaxed under strains of about 2%, x along a and y in the plane of a and b): C₁₁ = 214, C₁₂ = 80.7, C₁₃ = 66.6, C₂₂ = 158, C₂₃ = 61.4, C₃₃ = 183, C₄₄ = 61.7, C₅₅ = 135, C₆₆ = 145.", "A polycrystal, by Hill's mean: bulk modulus 107 GPa, shear modulus 83.5 GPa, Young's modulus 199 GPa, Poisson's ratio 0.19."]}, "run_times": {"this_calculation": ["Our DFT code, revPBE+D3 relaxation in a fixed cell for the elastic constants, 7 runs (8 atoms, 2,964 k-points, spin-polarised): from 1.9 min (2 steps) to 15 min (5 steps) on 16 vCPUs, summing to 53 min."]}}